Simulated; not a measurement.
{"material": "amorphous Si₅₂Al₃₅Y₁₃ oxynitride with 15% N", "nominal_atomic_percent": {"Al": 13.27, "N": 9.31, "O": 52.77, "Si": 19.72, "Y": 4.93}, "how_its_cells_were_made": "The learned potential PET-MAD-S 1.6 cooled 6 melts of about 102 atoms (starting temperature 3800 to 4300 K) at 83 to 94 K/ps, with its pressure corrected to DFT's, to 45% of their starting temperature, and then to 300 K in a few ps. VASP, in r²SCAN+rVV10 without spin, then relaxed each glass's atoms and volume at 0 K. Springs kept the hot anions from pairing. So fast a quench leaves more disorder than a real glass has, and the composition may really crystallise or unmix.", "cell": "Number 3 of 6. One cell's values scatter about the glass's.", "atoms_in_the_cell": {"Al": 14, "N": 9, "O": 55, "Si": 20, "Y": 5}, "structure": {"method": "A learned potential's quench, last relaxed in r²SCAN+rVV10 by our DFT code.", "cubic_cell_side_angstrom": 10.805, "positions_angstrom": {"Al": [[9.18, 7.62, 5.3], [7.33, 9.68, 6.89], [8.68, 1.6, 6.93], [2.73, 9.87, 1.85], [5.75, 6.55, 1.53], [5.01, 10.8, 8.09], [0.79, 10.54, 10.7], [3.11, 1.85, 0.66], [4.23, 4.46, 2.57], [7.67, 7.95, 3.12], [6.97, 3.89, 1.12], [2.69, 2.05, 3.63], [2.87, 6.76, 0.49], [9.05, 10.48, 4.4]], "N": [[5.78, 0.78, 9.58], [8.34, 0.03, 7.83], [3.38, 6.05, 6.77], [1.28, 4.51, 6.01], [10.07, 1.21, 2.24], [6.32, 5.42, 7.17], [10.09, 5.27, 9.15], [0.91, 9.68, 1.52], [9.88, 2.94, 10.67]], "O": [[9.38, 7.6, 3.52], [6.63, 8.02, 7.33], [0.2, 9.98, 7.34], [7.48, 6.93, 4.96], [8.05, 3.21, 7.09], [5.89, 2.8, 6.06], [2.99, 6.32, 9.62], [3.85, 1.56, 4.78], [3.33, 8.48, 0.51], [10.36, 1.54, 7.62], [1.41, 4.11, 0.54], [0.83, 4.71, 3.14], [8.26, 3.12, 2.0], [0.06, 7.89, 5.64], [8.51, 7.42, 9.56], [6.01, 10.61, 1.38], [3.67, 4.51, 4.24], [4.42, 9.29, 8.96], [7.78, 9.83, 3.2], [3.19, 8.79, 3.11], [6.05, 4.87, 2.31], [3.82, 1.15, 7.38], [1.96, 9.95, 9.54], [1.38, 6.58, 1.45], [4.44, 8.08, 5.3], [1.29, 3.25, 8.87], [7.56, 7.37, 1.41], [6.63, 1.49, 3.37], [3.41, 2.85, 2.16], [3.69, 2.52, 10.0], [5.77, 3.36, 8.66], [7.24, 9.39, 10.36], [0.18, 7.47, 8.19], [5.73, 7.71, 2.97], [5.87, 10.54, 6.65], [5.91, 7.03, 10.52], [4.02, 5.92, 1.53], [10.76, 10.13, 3.98], [2.09, 0.6, 2.8], [5.27, 10.11, 3.81], [5.78, 2.85, 0.5], [8.52, 9.25, 5.6], [2.2, 6.89, 4.53], [9.69, 3.96, 4.71], [1.39, 1.52, 0.14], [3.53, 0.06, 0.56], [8.74, 1.21, 5.2], [1.22, 2.47, 4.52], [2.29, 8.49, 6.77], [7.75, 4.76, 10.64], [8.04, 1.05, 0.36], [8.83, 6.73, 7.0], [10.17, 10.64, 9.81], [3.48, 3.41, 6.59], [9.94, 5.32, 1.1]], "Si": [[9.13, 1.98, 1.14], [9.54, 6.69, 8.54], [0.69, 8.51, 6.98], [7.37, 7.83, 10.63], [3.39, 9.65, 10.15], [0.73, 2.93, 10.37], [3.03, 7.38, 5.78], [9.34, 4.6, 10.51], [4.64, 8.65, 3.81], [6.55, 3.77, 7.31], [0.64, 5.12, 1.59], [9.93, 0.03, 8.26], [4.41, 2.1, 6.16], [6.8, 0.11, 10.76], [7.17, 6.68, 6.56], [6.42, 0.01, 2.92], [0.46, 3.97, 4.6], [5.29, 2.38, 9.85], [0.43, 0.13, 2.61], [2.98, 4.76, 5.72]], "Y": [[1.55, 2.17, 6.96], [1.47, 5.38, 8.29], [4.84, 6.85, 8.42], [7.85, 2.98, 4.25], [0.76, 7.94, 3.31]]}}, "density": {"method": "The volume that VASP's r²SCAN+rVV10 gave after the learned potential's quench.", "known_error": "It was 4% from the measured density (root mean square) in 45 oxide glasses and dense films.", "g_per_cm3": 3.15}, "thermal_conductivity": {"method": "Calculated by the harmonic theory of Allen and Feldman, in r²SCAN+rVV10 without spin, by our plane-wave PAW DFT code. That relaxed the cell's atoms again at its volume, to 0.003 eV/Å, and found its force constants by perturbation theory, at 500 eV and Γ. They were interpolated to 4×4×4 wavevectors, with the long-ranged forces of the Born charges. A mode's diffusivity sums its couplings to the others by the heat flux, and we gave that sum's delta function a Gaussian's standard deviation of 1.5 meV, which is four spacings of the lower half of the modes. The modes have Bose–Einstein statistics, and the structure is frozen at every temperature. Anharmonicity, the long free paths of sound waves, any electrons' heat and a film's interfaces are left out.", "known_error": "It usually reads low, and it failed its check on films. For about 55 bulk oxide glasses at room temperature, it gave a median 0.8 of the measured value, and 0.65 to 1.1 for eight in ten. About a quarter of those were measured as diffusivities, which we multiplied by our own heat capacities. For 19 oxide and nitride films the median was 0.8 too, but that range was 0.5 to 1.6, and it predicted the changes between one laboratory's films no better than assuming none. In–Zn and In–Ga–Zn oxides read 0.45 to 0.75, and no oxide of Hf or Zr could be checked. Other temperatures are nearly unchecked, and the cold values can be much lower still, as Si₃N₄'s was at 100 K.", "at_300_k_w_per_m_k": 0.972, "along_x_y_and_z_at_300_k_w_per_m_k": [1.01, 0.928, 0.978], "by_temperature_w_per_m_k": {"100 K": 0.447, "150 K": 0.645, "200 K": 0.788, "250 K": 0.893, "300 K": 0.972, "400 K": 1.08, "500 K": 1.14, "600 K": 1.18}}, "dielectric_response": {"method": "Perturbation theory in r²SCAN+rVV10 by our DFT code, on a shifted 2×2×2 mesh, with the ions' part from the harmonic modes at Γ. One soft mode can dominate that part in a cell.", "known_error": "These weren't themselves checked against measurements. In 356 oxide cells both constants were a median 2% above those of a method in VASP, whose static constant erred by about 25% against measured oxides. That one was 1.6 to 1.8 times too high for five of nine films with much La or Zr, and only 0.4 to 0.6 of the four highest measured constants, those of Nb₂O₅, SrTa₂O₆, LaLuO₃ and a bismuth borate.", "electronic_dielectric_constant": 2.91, "static_dielectric_constant": 7.53, "mean_born_charges_e": {"Al": 2.76, "N": -2.15, "O": -1.84, "Si": 3.19, "Y": 3.65}}, "run_times": ["r²SCAN+rVV10 relaxation, perturbation theory with a field and Allen–Feldman sums in our DFT code (103 atoms): 407 s on 16 vCPUs (AMD EPYC)."]}